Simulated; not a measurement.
{"formula": "CaGaNbO5", "space_group": "C2/c", "property": "infrared spectrum", "method": {"name": "r²SCAN, from the harmonic vibrations at Γ and the Born charges", "program": "dft", "known_error": "In our tests of r²SCAN on 200 measured infrared and Raman lines of 41 crystals, half of the frequencies were within 1.6% and nine in ten within 7%, soft ones worst, but no intensity was compared with a measurement."}, "notes": ["By symmetry, the optical modes are 9Ag + 12Bg, seen in Raman spectra alone; and 11Au + 13Bu, seen in infrared spectra alone.", "Only a few kinds of bond are examined in naming a mode's motion, so it may also stretch others.", "The lines are at their harmonic, transverse frequencies, and a negative one is imaginary. Stability away from Γ wasn't calculated. Intensities are areas, averaged over directions and for a mole of the formula as it's written. A relative one has the largest as 100, and is null where symmetry forbids the line. Brackets give the direction of the field that is absorbed. Only the main shares of the kinetic energy are given.", "The remaining notes are on the crystal's structure and ground state.", "In a wide-gap oxide of Ti, V, Nb, Ta, Mo or W, the gap in r²SCAN is typically 0 to 15% below the measured edge of absorption, by our tests."], "caution": "Some of these results are doubtful; see the notes after them.", "values": {"infrared_active_lines": 24, "strongest_line_cm-1": null, "as_calculated_for_the_unstable_structure": {"strongest_line_cm-1": 496, "its_intensity_km_per_mol": 1449, "total_intensity_km_per_mol": 10523, "highest_polar_longitudinal_frequency_cm-1": 826, "lines": [{"frequency_cm-1": -78, "symmetry": "Bu (⊥ b)", "relative_intensity": 94, "raman_active": false, "kinetic_energy": "Nb 63%, O 22%"}, {"frequency_cm-1": 41, "symmetry": "Bg", "relative_intensity": null, "raman_active": true, "kinetic_energy": "Ca 58%, O 37%"}, {"frequency_cm-1": 67, "symmetry": "Bu (⊥ b)", "relative_intensity": 4, "raman_active": false, "kinetic_energy": "Ca 79%"}, {"frequency_cm-1": 108, "symmetry": "Bg", "relative_intensity": null, "raman_active": true, "kinetic_energy": "O 42%, Ca 39%, Ga 18%"}, {"frequency_cm-1": 113, "symmetry": "Bu (⊥ b)", "relative_intensity": 3, "raman_active": false, "kinetic_energy": "O 49%, Nb 34%"}, {"frequency_cm-1": 117, "symmetry": "Au (∥ b)", "relative_intensity": 0, "raman_active": false, "kinetic_energy": "O 49%, Nb 39%"}, {"frequency_cm-1": 129, "symmetry": "Ag", "relative_intensity": null, "raman_active": true, "kinetic_energy": "O 51%, Ga 32%, Ca 17%"}, {"frequency_cm-1": 135, "symmetry": "Bg", "relative_intensity": null, "raman_active": true, "kinetic_energy": "O 55%, Ga 42%"}, {"frequency_cm-1": 156, "symmetry": "Bu (⊥ b)", "relative_intensity": 10, "raman_active": false, "kinetic_energy": "O 52%, Ga 34%"}, {"frequency_cm-1": 191, "symmetry": "Bg", "relative_intensity": null, "raman_active": true, "kinetic_energy": "Ga 51%, O 38%"}, {"frequency_cm-1": 193, "symmetry": "Bu (⊥ b)", "relative_intensity": 31, "raman_active": false, "kinetic_energy": "Ca 56%, O 40%"}, {"frequency_cm-1": 197, "symmetry": "Au (∥ b)", "relative_intensity": 8, "raman_active": false, "kinetic_energy": "O 51%, Ga 28%"}, {"frequency_cm-1": 211, "symmetry": "Ag", "relative_intensity": null, "raman_active": true, "kinetic_energy": "O 50%, Ga 32%, Ca 18%"}, {"frequency_cm-1": 218, "symmetry": "Bg", "relative_intensity": null, "raman_active": true, "kinetic_energy": "Ca 79%"}, {"frequency_cm-1": 230, "symmetry": "Bu (⊥ b)", "relative_intensity": 68, "raman_active": false, "kinetic_energy": "O 73%, Ga 19%"}, {"frequency_cm-1": 233, "symmetry": "Au (∥ b)", "relative_intensity": 32, "raman_active": false, "kinetic_energy": "O 42%, Nb 30%, Ca 27%"}, {"frequency_cm-1": 242, "symmetry": "Ag", "relative_intensity": null, "raman_active": true, "kinetic_energy": "Ca 61%, O 37%"}, {"frequency_cm-1": 260, "symmetry": "Au (∥ b)", "relative_intensity": 2, "raman_active": false, "kinetic_energy": "O 40%, Nb 29%, Ca 27%"}, {"frequency_cm-1": 268, "symmetry": "Bu (⊥ b)", "relative_intensity": 10, "raman_active": false, "kinetic_energy": "O 42%, Nb 31%, Ca 22%"}, {"frequency_cm-1": 273, "symmetry": "Au (∥ b)", "relative_intensity": 24, "raman_active": false, "kinetic_energy": "Nb 47%, O 46%"}, {"frequency_cm-1": 295, "symmetry": "Bu (⊥ b)", "relative_intensity": 24, "raman_active": false, "kinetic_energy": "O 82%"}, {"frequency_cm-1": 303, "symmetry": "Bg", "relative_intensity": null, "raman_active": true, "kinetic_energy": "O 68%, Ga 31%"}, {"frequency_cm-1": 326, "symmetry": "Ag", "relative_intensity": null, "raman_active": true, "kinetic_energy": "O 98%"}, {"frequency_cm-1": 349, "symmetry": "Bg", "relative_intensity": null, "raman_active": true, "kinetic_energy": "O 87%"}, {"frequency_cm-1": 350, "symmetry": "Au (∥ b)", "relative_intensity": 30, "raman_active": false, "kinetic_energy": "O 83%, Nb 17%"}, {"frequency_cm-1": 377, "symmetry": "Bu (⊥ b)", "relative_intensity": 45, "raman_active": false, "kinetic_energy": "Nb 40%, O 34%, Ga 24%"}, {"frequency_cm-1": 398, "symmetry": "Au (∥ b)", "relative_intensity": 19, "raman_active": false, "kinetic_energy": "O 63%, Nb 32%"}, {"frequency_cm-1": 402, "symmetry": "Ag", "relative_intensity": null, "raman_active": true, "kinetic_energy": "O 80%, Ga 17%"}, {"frequency_cm-1": 418, "symmetry": "Au (∥ b)", "relative_intensity": 6, "raman_active": false, "kinetic_energy": "O 51%, Ga 24%, Nb 24%"}, {"frequency_cm-1": 426, "symmetry": "Bg", "relative_intensity": null, "raman_active": true, "kinetic_energy": "O 86%"}, {"frequency_cm-1": 427, "symmetry": "Ag", "relative_intensity": null, "raman_active": true, "kinetic_energy": "O 91%"}, {"frequency_cm-1": 429, "symmetry": "Bu (⊥ b)", "relative_intensity": 32, "raman_active": false, "kinetic_energy": "O 61%, Ga 24%"}, {"frequency_cm-1": 479, "symmetry": "Au (∥ b)", "relative_intensity": 7, "raman_active": false, "kinetic_energy": "O 61%, Nb 37%"}, {"frequency_cm-1": 483, "symmetry": "Bg", "relative_intensity": null, "raman_active": true, "kinetic_energy": "O 89%"}, {"frequency_cm-1": 496, "symmetry": "Bu (⊥ b)", "relative_intensity": 100, "raman_active": false, "kinetic_energy": "O 98%"}, {"frequency_cm-1": 496, "symmetry": "Ag", "relative_intensity": null, "raman_active": true, "kinetic_energy": "O 100%"}, {"frequency_cm-1": 596, "symmetry": "Bu (⊥ b)", "relative_intensity": 70, "raman_active": false, "kinetic_energy": "O 91%", "motion": "stretches Ga–O"}, {"frequency_cm-1": 629, "symmetry": "Au (∥ b)", "relative_intensity": 74, "raman_active": false, "kinetic_energy": "O 90%", "motion": "stretches Ga–O"}, {"frequency_cm-1": 642, "symmetry": "Bg", "relative_intensity": null, "raman_active": true, "kinetic_energy": "O 93%", "motion": "stretches Ga–O"}, {"frequency_cm-1": 661, "symmetry": "Bg", "relative_intensity": null, "raman_active": true, "kinetic_energy": "O 96%", "motion": "stretches Ga–O"}, {"frequency_cm-1": 675, "symmetry": "Ag", "relative_intensity": null, "raman_active": true, "kinetic_energy": "O 93%", "motion": "stretches Ga–O"}, {"frequency_cm-1": 682, "symmetry": "Bu (⊥ b)", "relative_intensity": 36, "raman_active": false, "kinetic_energy": "O 93%", "motion": "stretches Ga–O"}, {"frequency_cm-1": 790, "symmetry": "Au (∥ b)", "relative_intensity": 0, "raman_active": false, "kinetic_energy": "O 96%", "motion": "stretches Ga–O"}, {"frequency_cm-1": 841, "symmetry": "Ag", "relative_intensity": null, "raman_active": true, "kinetic_energy": "O 100%", "motion": "stretches Ga–O"}, {"frequency_cm-1": 884, "symmetry": "Bg", "relative_intensity": null, "raman_active": true, "kinetic_energy": "O 97%"}]}}, "structure": {"cell": {"a": 6.75, "b": 9.074, "c": 7.417, "beta": 114.17}, "sites": [["Ca", "4e", 0, 0.3299, 0.25], ["Ga", "4e", 0, 0.6841, 0.25], ["Nb", "4a", 0, 0, 0], ["O", "4e", 0, 0.0715, 0.25], ["O", "8f", 0.1066, 0.2025, 0.6058], ["O", "8f", 0.1934, 0.4464, 0.9195]], "relaxed_in": "r²SCAN", "starting_structure": "a calculated one from the Alexandria database"}, "ground_state": {"method": "r²SCAN", "program": "dft", "energy_above_hull_meV_per_atom": 29, "magnetic_order": "none"}, "notes_on_the_results": {"notes": ["The second strongest line, at 78i cm⁻¹, is 94% as strong as the strongest, so a small error could make them change places. No line or strength counts as a value, since the structure is unstable.", "The Born charges, as means over directions and each element's atoms, are 2.49 for Ca, 3.18 for Ga, 7.16 for Nb and −2.57 for O. A line's dipole needn't follow from the mean Born charges, since their principal values run from 5.97 to 8.63 for Nb and from −6.29 to −1.10 for O.", "An imaginary frequency means that in r²SCAN the crystal would distort along that vibration. Moving the atoms along the vibration at 78i cm⁻¹ would lower the space group to Cc."]}, "run_times": {"this_property": ["r²SCAN DFPT Γ-point phonons, permittivity and Born charges with their ground state (16 atoms, 45 k-points, further k-points of its own for the field's response): 44 s on 16 vCPUs (Intel Xeon)."]}}